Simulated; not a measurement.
{"formula": "LiAgTc2O8", "space_group": "P-3m1", "property": "band gap", "method": {"name": "HSE06, without phonons or spin–orbit coupling, but for the values that name the coupling", "program": "dft", "known_error": "In our tests on 25 oxides of early transition metals to which it gave 2 to 4 eV, HSE06 missed the measured gap, mostly an edge of absorption, by 0.4 eV on average, and was usually too wide."}, "notes": ["HSE06's band edges were sought on its k-mesh, at points where the ground state's bands lie at or near their edges, and where its own levels pointed to a narrower gap. So a place that symmetry doesn't fix is usually taken from those bands, and is only rough.", "Coordinates of k are in the reciprocal axes of the conventional cell."], "structure": {"cell": {"a": 5.75, "c": 6.16}, "sites": [["Li", "1a", 0, 0, 0], ["Ag", "1b", 0, 0, 0.5], ["Tc", "2d", "1/3", "2/3", 0.2941], ["O", "2d", "1/3", "2/3", 0.5701], ["O", "6i", 0.1688, 0.8312, 0.2076]], "relaxed_in": "r²SCAN", "starting_structure": "a calculated one from the Alexandria database"}, "values": {"band_gap_eV": 3.56, "gap_type": "indirect, but nearly direct", "valence_top_at": "L", "conduction_bottom_at": "near k = (0.37, 0, 0.4)", "least_direct_gap_eV": 3.57, "least_direct_gap_at": "L", "band_gap_with_spin_orbit_eV": 3.5}, "ground_state": {"method": "r²SCAN", "program": "dft", "energy_above_hull_meV_per_atom": 31, "band_gap_eV": 2.44, "magnetic_order": "none"}, "notes_on_the_results": {"notes": ["At their nearest, the two edges' k-points lie 0.19 Å⁻¹ apart.", "The gap with spin–orbit coupling is HSE06's, less the 0.06 eV that the coupling takes from the gap in r²SCAN on this structure."]}, "run_times": {"this_property": ["HSE06 single point with band energies (12 atoms, 4×4×4 k-mesh, bands at 3 k-points): 25 s on 16 vCPUs (Intel Xeon).", "r²SCAN+SOC single point with band energies (12 atoms, 4×4×4 k-mesh, with a search for the band edges over many further k-points): 13 s on 16 vCPUs (Intel Xeon).", "Together these used 10 vCPU-minutes.", "Of these, the runs added for a study of the band edges with spin–orbit coupling (methods run: r²SCAN+SOC) used 3.5 vCPU-minutes.", "A calculation may also rest on runs that weren't added for it."]}}